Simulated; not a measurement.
{"fragment": "CH2CH(O)CHCH", "formula": "C4H5O", "face": "Ir(111)", "about": "Part of a network of reactions for the thermal atomic layer deposition of Ir on itself. The slab was cut from the crystal at rev-vdW-DF2's lattice (a = 3.859 Å), and is 11.1 Å thick, with its lowest 67% of atoms held. In rev-vdW-DF2's tests of this slab with Cl, CO and an adatom, a finer k-mesh than the energies' moved an energy of adsorption by up to 0.02 eV (1.0%), a wider cell (where the site was the same) by 0.05 eV (2.3%), and more held layers by 0.06 eV (2.9%), where the percentages are of those energies' mean size.", "method": "Plane-wave PAW DFT. rev-vdW-DF2 made the structures and vibrations, from starts that learned potentials proposed, and r²SCAN+rVV10, optB88-vdW and RPBE are single points on those structures. optB88-vdW is close kin to rev-vdW-DF2, so their agreement shows little, and RPBE has no dispersion, so it binds large fragments too weakly. A star marks what is adsorbed. Each fragment is alone in its cell on a clean face, where a film that grows is crowded and rough. Energies are electronic, with no zero-point energy unless they say so. The slab is Ir96, with its lowest 64 atoms held, in a cell of 1.03 nm² by 27.5 Å, with a dipole correction. Its k-mesh is 2×2 shifted for structures and 3×3 shifted for energies, which are extrapolated from a Gaussian smearing of 0.2 eV. Each energy had a search for lower electronic states. rev-vdW-DF2's also tested for a magnet, and the other methods have spin only where it found one. Free molecules and solids were relaxed in rev-vdW-DF2 too, in cells and meshes of their own, and each method has one cutoff for them and the slab. Atoms count as bonded within 1.22 times the sum of their covalent radii plus 0.1 Å, and hollows of different stacking aren't told apart. Wavenumbers are with the slab held still, so by the reduced mass the stretch of a bond to one of its atoms is too low, by up to about half where that atom is much the lighter.", "search": "The learned potential PET-MAD relaxed 112 starts, which were made by docking it at random sites. It then tried 96 changes to the lowest. Another learned potential relaxed 144 more starts. DFT relaxed 4 of the proposed structures.", "known_errors": ["Against 9 binding energies of H, O and small molecules on Ru, Rh and Ir, derived from measurements, the mean absolute error was 0.33 eV (29% of the mean size) in rev-vdW-DF2, 0.49 (43%) in r²SCAN+rVV10, 0.33 (29%) in optB88-vdW and 0.29 (25%) in RPBE. In rev-vdW-DF2, all of them were too strong. RPBE's error is mostly that of NH₃ and two alkanes, which it binds too weakly or not at all. In rev-vdW-DF2, 7 differences between them of over 0.2 eV (0.61 on average) were 25% off, and 100% had the right sign. So rev-vdW-DF2 missed our pass mark (0.2 eV and 25%, with differences under 50% off and 85% right in sign). Trends between faces are barely tested. No measured case had a halogen, a precursor or a large ligand, or was on Mo or a compound.", "A random 75 early fragments were searched again, about three times as hard and from another seed. In rev-vdW-DF2 that found a state over 0.1 eV lower (3% of a mean formation energy) in 6 of them, by at most 0.8 eV. The larger ones among them had had about 50 to 65 starts on PET-MAD, where later ones have 112."], "first_starts_that_became_something_else_on_PET-MAD": {"CH2C(O)CHCH* + H*": 13, "CH2CHO* + C2H2*": 8, "cyclo[CH(CHCH)CH2O]*": 7, "CHCHCH2CHO*": 7, "others": 11}, "formation_energy_eV": {"reaction": "4 CH4(g) + H2O(g) → CH2CH(O)CHCH* + 6.5 H2(g)", "rev-vdW-DF2": 3.77, "r²SCAN+rVV10": 3.98, "optB88-vdW": 3.84, "RPBE": 5.77, "range": "2.00 eV, 46% of their mean size (0.21 eV without RPBE)", "signs": "agree"}, "in_rev-vdW-DF2": {"bonded": "C to 2 Ir; C to 1 Ir (×2); O to 1 Ir", "bonds_to_the_slab_Å": {"C1–Ir(s)": [2.04, 2.2], "C3–Ir(s)": [2.15], "C7–Ir(s)": [2.12], "O10–Ir(s)": [1.97]}, "own_bonds_Å": {"C1–C3": 1.44, "C3–C5": 1.52, "C5–C7": 1.54, "C5–O10": 1.4}, "bader_charge_e": -0.68, "bader_charges_e": {"C1": -0.27, "C3": -0.08, "C5": 0.56, "C7": -0.12, "O10": -0.92}, "work_function_eV": {"clean": 5.75, "with_it": 5.09}, "d_band_centre_of_the_bonded_atoms_when_clean_eV": -2.13, "largest_move_of_a_slab_atom_Å": 0.12, "wavenumbers_cm-1": "135 155 226 306 370 410 460 493 500 570 701 723 742 802 911 917 984 1072 1074 1122 1164 1211 1267 1310 1377 2653 2825 2939 2990 2995", "poses_and_their_eV_above_it_on_the_structures_mesh": [["C to 2 Ir; C to 1 Ir (×2); O to 1 Ir", 0.0], ["C to 2 Ir; C to 1 Ir (×2); O to 1 Ir", 0.03], ["C to 3 Ir; H to 1 Ir; C to 1 Ir (×2); O to 1 Ir", 0.16], ["C to 2 Ir; C to 1 Ir (×2); O to 1 Ir", 0.27]], "structure_Å": "C1 0.00 0.00 1.61; H2 0.83 -0.63 2.04; C3 -0.04 1.33 2.18; H4 0.81 1.58 2.82; C5 -1.29 2.12 2.57; H6 -1.41 2.02 3.67; C7 -1.11 3.60 2.21; H8 -1.96 4.17 2.61; H9 -0.18 3.99 2.65; O10 -2.46 1.59 2.01; Ir(s) -1.08 -0.86 0.11; Ir(s) 0.37 1.54 0.08; Ir(s) -1.05 3.91 0.11; Ir(s) -2.49 1.52 0.04"}, "run_times": ["a search for a fragment's poses with the learned potential PET-MAD (106 atoms): 585 s on 16 vCPUs (AMD EPYC).", "relaxations with a learned potential, and not DFT (106 atoms): 20 s on one shared H100.", "rev-vdW-DF2 relaxation of a slab, 5 runs (96 to 106 atoms): 58 to 139 s each on 16 vCPUs (AMD EPYC).", "rev-vdW-DF2 single point on a slab, with a search for lower electronic states, 3 runs (96 to 106 atoms): 30 to 517 s each on 16 vCPUs (AMD EPYC).", "r²SCAN+rVV10 single point on a slab, with a search for lower electronic states, 2 runs (96 to 106 atoms): 206 to 314 s each on 16 vCPUs (AMD EPYC).", "optB88-vdW single point on a slab, with a search for lower electronic states, 2 runs (96 to 106 atoms): 52 to 95 s each on 16 vCPUs (AMD EPYC).", "RPBE single point on a slab, with a search for lower electronic states, 2 runs (96 to 106 atoms): 39 to 60 s each on 16 vCPUs (AMD EPYC).", "rev-vdW-DF2 force constants of an adsorbate by finite differences in the DFT code, 2 runs (106 atoms): 736 to 789 s each on 16 vCPUs (AMD EPYC)."]}